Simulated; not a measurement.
{"formula": "(C4H8N10)Cl2·2H2O", "space_group": "P-1", "property": "lattice thermal conductivity", "of": {"temperature_K": 300}, "method": {"name": "the phonons' Boltzmann equation with three-phonon, four-phonon and isotope scattering, and wave-like tunnelling between branches, on forces from r²SCAN+rVV10", "program": "The DFT code, phono3py 4.13 and FourPhonon 1.3, with our own scripts for the force constants", "known_error": "In our tests near 300 K, some in PBEsol, crystals that were too anharmonic for this method or had imaginary modes came out at 0.3 to 4 times the measured value."}, "notes": ["An element's sites are numbered in the order in which the structure lists them.", "Wavevectors q are in the reciprocal axes of the conventional cell.", "The remaining notes are on the crystal's structure and ground state.", "In a crystal of molecules, the gap in r²SCAN+rVV10 was typically 35 to 45% narrower than by G₀W₀ in our tests."], "caution": "Some of these results are doubtful; see the notes after them.", "values": {"conductivity_W_per_m_K": null}, "structure": {"cell": {"a": 5.118, "b": 7.293, "c": 8.325, "alpha": 108.86, "beta": 97.51, "gamma": 93.68}, "sites": [["C", "2i", 0.0184, 0.3233, 0.1395], ["C", "2i", 0.3216, 0.5633, 0.3098], ["H", "2i", 0.0332, 0.9114, 0.3181], ["H", "2i", 0.2016, 0.3057, 0.9209], ["H", "2i", 0.2403, 0.8885, 0.0434], ["H", "2i", 0.2702, 0.1018, 0.6801], ["H", "2i", 0.3107, 0.8252, 0.8316], ["H", "2i", 0.4225, 0.677, 0.4249], ["O", "2i", 0.1252, 0.1818, 0.707], ["N", "2i", 0.0511, 0.5596, 0.5714], ["N", "2i", 0.0923, 0.448, 0.3051], ["N", "2i", 0.1877, 0.8092, 0.915], ["N", "2i", 0.2004, 0.3685, 0.0532], ["N", "2i", 0.3874, 0.5173, 0.1585], ["Cl", "2i", 0.3981, 0.0706, 0.3018]], "relaxed_in": "r²SCAN+rVV10", "starting_structure": "a measured one from the Crystallography Open Database"}, "ground_state": {"method": "r²SCAN+rVV10", "program": "dft", "energy_above_hull_meV_per_atom": 252, "magnetic_order": "none"}, "notes_on_the_results": {"notes": ["The conductivity isn't settled, since the calculation gives its phonons a mean width of 13.4% of their frequencies, which is too wide for the method, whose limit is 8%. That width may be the method's error, since the crystal has stiff bonds, with phonons up to 3555 cm⁻¹, and where such bonds swing, as in a molecular ion, this method can overstate four-phonon scattering. Without four-phonon scattering, whose calculated rates are unsure once they are so high, the mean width would be 2.8%. The fitted force constants give no imaginary phonon.", "Much of the heat would pass by tunnelling between modes, which this method overestimates in a crystal of weakly bound layers, chains or molecules. The solution itself came to 1.58 W/(m K), as a mean over directions. That and the figures below may be far off, and count as no values. In our tests, crystals that were too anharmonic mostly came out at 0.4 to 0.9 times their measured conductivities, but CuI at 4 times. The force constants were fitted to the forces in 142 randomly displaced supercells, with Born charges found by perturbation theory with r²SCAN.", "By direction, the solution came to 1.56 W/(m K) along a, 1.08 along b and 1.86 along c, and its principal values are 0.94, 1.63 and 2.17. The lowest lies 25° from b. The lowest isn't settled, since much of it is tunnelling between modes, which this method overestimates across weakly bound layers or chains. The middle principal value, 1.63, may be too high, since 51% of it is tunnelling between modes, which this method overestimates across weakly bound chains or molecules.", "The heat capacity is 1.87 MJ/(m³ K). In displacements as large as classical thermal motion's, the cubic forces are 13% of the harmonic ones. The strongest bonds set that figure, which says little of a loosely held atom. Over all the modes, most of which carry little heat, the phonons' widths are on average 13.4% of their frequencies, and would be 2.8% without four-phonon scattering. Four-phonon collisions make 27% of the scattering of those that carry the heat.", "Half of the heat is carried by phonons below 42 cm⁻¹, and nine tenths below 113, in a spectrum that reaches 3555 and whose widest gap runs from 1743 to 2901. Half is carried by free paths of over 8.3 nm, in modes that hold 1.0% of the heat capacity. Half is carried by phonons that are faster than 2.8 km/s, and half by those that live longer than 2.8 ps. These medians follow whichever modes still carry the heat, so more scattering can raise them.", "By frequency, in steps of 25 cm⁻¹ from zero, the shares of the heat are 8, 50, 23, 8, 3, 1, 1, 1 and 1%, with 4% above 225. By branch, counted from the lowest at each wavevector, the first 6 carry 29, 26, 21, 5, 5 and 2%, and the other 84 together 12%.", "These are the 8 modes with the largest shares of the heat on this mesh of 175 wavevectors, each with its number of equivalent wavevectors, its frequency, speed and lifetime, and their joint share: branch 3 at q = (0, 1/5, 0), ×2, 42 cm⁻¹, 5.0 km/s, 6.1 ps, 5.3%; branch 2 at q = (1/7, −1/5, 1/5), ×2, 29 cm⁻¹, 5.5 km/s, 4.4 ps, 3.9%; branch 2 at q = (1/7, −1/5, 0), ×2, 31 cm⁻¹, 4.9 km/s, 3.5 ps, 2.7%; branch 1 at q = (0, 1/5, −1/5), ×2, 26 cm⁻¹, 3.4 km/s, 5.3 ps, 2.2%; branch 3 at q = (1/7, 0, 0), ×2, 41 cm⁻¹, 4.5 km/s, 2.9 ps, 2.1%; branch 3 at q = (0, 1/5, −1/5), ×2, 37 cm⁻¹, 3.5 km/s, 5.1 ps, 2.1%; branch 1 at q = (1/7, −1/5, 0), ×2, 19 cm⁻¹, 2.9 km/s, 7.7 ps, 2.0%; branch 3 at q = (0, 0, 1/5), ×2, 51 cm⁻¹, 4.5 km/s, 3.2 ps, 2.0%. The modes nearest Γ also stand for the longer waves that the mesh misses, so their shares, and those of the lowest frequencies, depend on the mesh. The four-phonon rates are sampled at random, so the lifetime and share of a mode that is scattered mostly that way can be far off.", "It would be 29% higher without four-phonon scattering, the same with one isotope of each element, and the same by relaxation times. Tunnelling between modes gives 46% of it, or 0.72 W/(m K), which is left out of the shares of the heat above. Our own correction for the longest sound waves, which phono3py's mesh samples poorly, gives 10% of the conductivity. In grains of 100 nm, whose walls scatter every phonon, it is 1.49 W/(m K), or 94% as much. That includes 0.72 W/(m K) of tunnelling, which was calculated again with the walls' scattering added to the modes' widths. Of the heat in those grains, tunnelling aside, half is carried below 44 cm⁻¹ and nine tenths below 122, and the lowest three branches carry 74%. Tunnelling isn't calculated again for the mean values without four-phonon scattering and with one isotope of each element, but is held at 0.72 W/(m K).", "By the fitted force constants, the lowest optical mode at Γ is 67 cm⁻¹, with 43% of its kinetic energy on Cl, 23% on N, 19% on O and 10% on C; and the lowest mode of the waves that double the cell, at q = (1/2, 0, 1/2), is 28 cm⁻¹, with 52% of its kinetic energy on N (12% on N5 and 11% on N4), 18% on C (10% on C2) and 16% on Cl. Under 40 cm⁻¹ the fit can be off by tens of cm⁻¹, and can hide a weak instability. A mode can be low because its atoms are heavy, so these shares needn't show which atom is held most loosely.", "At 300 K its phonons are strongly damped. Heat then also shifts their frequencies, which is left out, and can change the value by a third or more. The widths and the four-phonon share may be too high, and the conductivity too low, since the crystal has stiff bonds, with phonons up to 3555 cm⁻¹, and where such bonds swing, as in a molecular ion, this method can overstate four-phonon scattering. Hydrogen's zero-point motion is large, and its effect on the force constants is left out. In our test, r²SCAN gave LiH 1.5 times its measured conductivity, and NaH 3 times a pressed pellet's.", "In its harmonic spectrum, by frozen waves, a mode at Γ or on the zone's boundary is too soft, beside the calculation's noise, to be sure of its frequency or that it's real."]}, "run_times": {"this_property": ["Drawing of randomly displaced supercells: 7 s on 4 vCPUs (AMD EPYC).", "r²SCAN+rVV10 single point, 146 runs: from 6 s (90 atoms, 4 k-points) to 30 s (150 atoms, 6 k-points) on 16 vCPUs, summing to 27 min.", "r²SCAN DFPT permittivity and Born charges with their ground state (30 atoms, 60 k-points, further k-points of its own for the field's response): 19 s on 16 vCPUs (Intel Xeon).", "phono3py and FourPhonon, phonon Boltzmann transport with three-phonon scattering and randomly sampled four-phonon processes, after a fit of force constants to given forces (30 atoms, 175 three-phonon q-points): 23 min on 32 vCPUs (AMD EPYC).", "Together these used 20 vCPU-hours."]}}